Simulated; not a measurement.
{"formula": "PrCo2Ge2", "space_group": "I4/mmm", "property": "plasma frequency and Fermi velocity", "method": {"name": "r²SCAN", "program": "Our DFT code and BoltzTraP2 26.3.1", "known_error": "In our tests on 28 metals, its plasma frequencies missed the measured ones by 13% in the median and were mostly too high, most of all in the magnets Fe and FeSn, at 1.7 and 2.6 times the measured."}, "notes": ["BoltzTraP2 interpolated the bands from 1467 irreducible k-points. The sums over the Fermi surface are at 300 K, without spin–orbit coupling, averaged over magnetic domains. The plasma frequency is Drude's, unscreened. All electrons are taken to have one mean free path λ, which isn't calculated. Correlations that make electrons heavier are left out.", "These are the figures of the magnetic order that is given, and can change much with that order.", "The remaining notes are on the crystal's structure and ground state.", "Pr is calculated as trivalent, with its 4f electrons held in the core, so their moment and levels are left out. Its PAW file is pslibrary's, regenerated with an added f projector that was set by agreement with VASP.", "r²SCAN can give a metal moments that are too large, or that the real one lacks, and can choose the wrong order."], "caution": "The crystal's structure or ground state is in some doubt; see the notes after the results.", "structure": {"cell": {"a": 4.106, "c": 10.023}, "sites": [["Pr", "2a", 0, 0, 0], ["Co", "4d", 0, 0.5, 0.25], ["Ge", "4e", 0, 0, 0.3644]], "relaxed_in": "r²SCAN", "starting_structure": "a calculated one from the Materials Project"}, "values": {"plasma_frequency_eV": 3.37, "rms_fermi_velocity_1e5_m_per_s": 3.58, "resistivity_times_mean_free_path_1e-16_ohm_m2": 16.5, "lowest_plasma_frequency_eV": 3.05, "highest_plasma_frequency_eV": 3.92, "resistivity_times_mean_free_path_along_best_axis_1e-16_ohm_m2": 12.8, "resistivity_times_mean_free_path_along_worst_axis_1e-16_ohm_m2": 19.3}, "ground_state": {"method": "r²SCAN", "program": "our DFT code", "energy_above_hull_meV_per_atom": 0, "magnetic_order_without_4f_moments": "antiferromagnetic"}, "notes_on_the_results": {"notes": ["The plasma frequency is 3.05 eV in the ab plane and 3.92 along c, with a root mean square of 3.37. On their own k-mesh, these sums have 0.57 states per eV and atom at the Fermi level.", "The resistivity times λ is 19.3 × 10⁻¹⁶ Ω m² in the ab plane and 12.8 along c, with a harmonic mean of 16.5.", "The remaining notes are on the crystal's structure and ground state.", "In its magnetic order, a distortion strains the crystal by up to 1.2%, which is averaged out in the structure that is given."]}, "run_times": {"this_property": ["Our DFT code, r²SCAN single point with band energies, 9 runs (10 atoms, 576 k-points, spin-polarised): from 25 s (bands at 84 k-points) to 45 s (bands at 320 k-points) on 16 vCPUs (AMD EPYC), summing to 5.7 min.", "BoltzTraP2, band interpolation and Boltzmann transport, 4 runs (10 atoms): from 4 s (10 bands, 84 irreducible k-points) to 14 s (12 bands, 1,467 irreducible k-points) on 4 vCPUs (Intel Xeon), summing to 28 s.", "Together these used 93 vCPU-minutes."]}}